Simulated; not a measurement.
{"formula": "ZrO2", "space_group": "Pca2_1", "property": "point defect", "of": {"defect": "Be on Zr's site"}, "method": {"name": "DD-RSH-CAM supercell at one k-point, with the atoms relaxed from where r²SCAN left them after a search in PBEsol, and corrected for its size, with r²SCAN's changes of energy in a larger supercell of 192 atoms", "program": "VASP 6.6.1, with our DFT code for the band gap and the permittivities, and pydefect 0.10.1 for the correction", "known_error": "This sort of defect wasn't checked systematically, but donors' levels deeper than 0.1 eV were 0.4 eV from measured ones on average, and anion vacancies' 0.2 eV; those tests had no larger supercell and no relaxation in the hybrid. This method failed a later check on impurities of many sorts, though it would have passed without the cases in Ge. It missed 6 of 24 measured levels, and we allowed at most a fifth. With each missed one put at a band edge, it was off by 19% of the gap on average, and a guess of mid-gap by 28%. That leaves out 82 more, which it hadn't settled or hadn't been run for. Of the 17 in hosts other than Ge it missed 3, and was off by 14%, against that guess's 25%."}, "notes": ["Charges from +4 to −2 were calculated, in a supercell of 96 atoms whose images lie 10.6 Å apart. There, at one mean-value k-point, away from Γ, VASP relaxed 78 defect structures with PBEsol, and then, with r²SCAN, the best at each charge that the defect held. A relaxation stops, often at its first step in the second functional, once it is predicted to gain under 4 meV more in the first or 8 meV in the second, and that gain is counted. One that runs out of steps may have up to 50 meV left. The size correction (after Kumagai and Oba) uses a static permittivity of 22 to 28 by axis.", "This Be has no valence electron left to give once the defect's charge is −2, so at 0 the further holes are on the host's atoms. Only the nearest neighbours are listed, so longer bonds may be left out.", "The remaining notes are on the crystal's structure and ground state.", "The gap in r²SCAN is typically 20 to 30% too narrow, by our tests."], "caution": "Some of these results are doubtful; see the notes after them.", "structure": {"cell": {"a": 5.287, "b": 5.073, "c": 5.098}, "sites": [["Zr", "4a", 0.0306, 0.2336, 0], ["O", "4a", 0.1342, 0.4323, 0.3582], ["O", "4a", 0.2294, 0.9637, 0.7512]], "relaxed_in": "r²SCAN", "starting_structure": "a calculated one from the Materials Project"}, "values": {"host_band_gap_eV": 6.44, "stable_charges": null, "transition_levels": [{"charges": "+3/+1", "above_valence_band_eV": null, "below_conduction_band_eV": null}, {"charges": "+1/0", "above_valence_band_eV": null, "below_conduction_band_eV": null}, {"charges": "0/-2", "above_valence_band_eV": 2.2, "below_conduction_band_eV": 4.25}]}, "ground_state": {"method": "r²SCAN", "program": "our DFT code", "energy_above_hull_meV_per_atom": 17, "magnetic_order": "none"}, "notes_on_the_results": {"notes": ["VASP then relaxed the perfect cell and seven of the defect's structures in DD-RSH-CAM, on the same lattice. The perfect cell's atoms moved by up to 0.06 Å, which gained 0.17 eV, and the defect's structures were given the same moves beforehand. The valence-band top is the perfect cell's highest level, moved by r²SCAN's step from its k-point to the true top. The gap of 6.44 eV is DD-RSH-CAM's by our DFT code on r²SCAN's structure, plus the 0.04 eV by which relaxing widened it at the cell's k-point. DD-RSH-CAM's share of exact exchange falls from 100% at short range to 20% at long range, which is the inverse of the crystal's electronic permittivity, and is half way between at 0.3 Å. Where a band edge is made of d levels whose shell isn't full, DD-RSH-CAM's gap can be far too wide: by 1 to 3 eV in the monoxides from MnO to NiO (Liu et al., 2020, J. Phys.: Condens. Matter 32, 015502). In our tests it is 0.7 eV too wide in TiO₂, whose shell is empty, and in LiCoO₂, whose cobalt has no moment, it is 6.5 eV where HSE06 gives 4.2.", "The study in r²SCAN has these doubts. At a charge of +1, but for the move of the valence-band top to HSE06's, holes are bound hardly more deeply than in the perfect crystal, if at all, and may lie on the host. So that charge isn't counted. Whether a charge more positive than 0 is stable isn't known, since that turns on an energy that this method can't give. The hybrid started only from its structures, so a level beside a charge of +1 isn't settled here either.", "At a charge of +2 it was run only without spin, between two states that have spin. So a lower state there may have been missed, and the level that skips it isn't settled.", "With r²SCAN, VASP also relaxed the states that are stable or nearly so in a larger supercell, of 192 atoms whose images lie 14.4 Å apart, and corrected them likewise. That changed their energies by +0.11 eV at +3, +0.12 eV at +2, +0.02 eV at +1, +0.02 eV at 0, +0.03 eV at −1 and +0.02 eV at −2. DD-RSH-CAM wasn't run in that cell, and its energies at those charges are given the same changes.", "As the Fermi level rises through the gap, the defect's charge seems to go from +3 to +1, then 0, then −2. (+3/+1) isn't settled, and came out 1.60 eV above the valence-band top and 4.84 eV below the conduction-band bottom. It takes more than one electron at once, but there the charge +2 lies 0.05 eV higher, so near that a negative U isn't shown. (+1/0) isn't settled, and came out 1.94 eV above the valence-band top and 4.51 eV below the conduction-band bottom. (0/−2) lies 2.20 eV above the valence-band top and 4.25 eV below the conduction-band bottom. It takes more than one electron at once (negative U), and there the charge −1 lies 0.39 eV higher.", "Counting from the valence-band top, the study from r²SCAN's energies, in HSE06's gap of 5.5 eV, has (+3/+2) at 0.77 eV; (+2/+1) at 0.82 eV; (+1/0) at 1.10 eV; (0/−2) at 1.51 eV. That puts (+3/+2) 4.72 eV, (+2/+1) 4.67 eV, (+1/0) 4.40 eV and (0/−2) 3.99 eV below HSE06's conduction-band bottom. Not all of that study's levels are settled.", "At a charge of −2, it has 3 O at 1.55 to 1.59 Å, where Zr had 7 O at 2.04 to 2.32 Å (of which 4 O are now 2.98 to 3.42 Å away), and lies 1.1 Å off the site. At a charge of 0, it has 4 O at 1.62 to 1.75 Å, where Zr had 7 O at 2.04 to 2.32 Å (of which 3 O are now 2.52 to 3.14 Å away), and lies 0.8 Å off the site, and one O atom has moved 1.3 Å towards the defect's site, and two O have formed a bond of 1.46 Å. At a charge of +1, with one unpaired electron and 69% of the atoms' spin on one O, it has 4 O at 1.59 to 1.78 Å, where Zr had 7 O at 2.04 to 2.32 Å (of which 3 O are now 2.53 to 3.17 Å away), and lies 1.0 Å off the site, and one O atom has moved 1.5 Å towards the defect's site, and two O have formed a bond of 1.32 Å. At a charge of +3, with one unpaired electron and 95% of the atoms' spin on two O, it has 4 O at 1.62 to 1.79 Å, where Zr had 7 O at 2.04 to 2.32 Å (of which 3 O are now 2.52 to 3.95 Å away), and lies 0.9 Å off the site, and 2 O atoms have moved 1.2 to 1.5 Å off their sites, and two O have formed a bond of 1.31 Å.", "At a charge of +2 it can rearrange, but the best such structure that was found misses being stable by 0.05 eV where it comes nearest: it has 4 O at 1.71 Å, where Zr had 7 O at 2.04 to 2.32 Å (of which 3 O are now 2.54 to 3.91 Å away), and lies 0.8 Å off the site, and 2 O atoms have moved 1.1 to 1.2 Å off their sites, and two O have formed a bond of 1.44 Å.", "The defect's own relaxation in DD-RSH-CAM gained 0.24 eV at +3, 0.14 eV at +2, 0.19 eV at +1, 0.09 eV at 0, 0.09 eV at −1 and 0.06 eV at −2.", "The following capture's numbers are only for information, and aren't settled, since one of its two states isn't counted as stable. At a charge of 0 the defect can capture an electron from the conduction-band bottom, which frees 3.86 eV. Its luminescence isn't settled, since a carrier has a wide orbital, which in so small a cell gains too much by exchange with itself, so these numbers are only for information. The atoms then move, by 8.4 amu^½ Å in mass-weighted distance, and give 3.83 eV to phonons, so the emission peaks at 0.03 eV. Of that relaxation, 0.23 eV is the correction for the cell's size, mostly for the ions' polarisation beyond it. The motion and its forces are only those within the cell. By the forces that set off that motion, the phonons' mean energy is 14 meV, and so the Huang–Rhys factor is 277. That makes the band 0.54 eV wide at half its height in the cold, and 1.06 eV at 300 K. The two states' parabolas cross 0.00 eV up, which is the classical barrier to capture without light. Any error in DD-RSH-CAM's gap passes into these energies. This capture is at the level (0/−1), 2.58 eV above the valence-band top and 3.86 eV below the conduction-band bottom. That isn't among the levels above, since the state at a charge of −1 misses being stable by 0.39 eV where it comes nearest. In that state, with one unpaired electron and 75% of the atoms' spin on one O, it has 3 O at 1.55 to 1.57 Å, where Zr had 7 O at 2.04 to 2.32 Å (of which 4 O are now 3.04 to 3.43 Å away), and lies 1.1 Å off the site.", "This defect has no settled list of stable charges in HSE06 or DD-RSH-CAM, so the functionals aren't compared on those, or on whether it has donor or acceptor levels. The one level that can be compared is (0/−2): r²SCAN, HSE06 and DD-RSH-CAM put it 27%, 29% and 34% of the way up their gaps, and differ by 7% of the gap. Levels that aren't settled in HSE06 or DD-RSH-CAM are left out of this comparison, and the functionals may differ more on those. These results aren't independent: each hybrid starts from r²SCAN's structures and spins and tries no other charge, and r²SCAN takes HSE06's band edges.", "Across a series of dopants on Zr's site in this crystal, r²SCAN, HSE06 and DD-RSH-CAM agree on the trend of the levels that all three give as values. Among 12 dopants, 24 pairs of those levels have the same charges and lie at least 5% of the gap apart in some functional, and all three put 24 of these pairs in the same order. That leaves out any level that one of them doesn't settle, on which they may agree less. On whether a dopant can turn positive, negative, both or neither anywhere in the gap, they agree for 9 of the 10 whose stable charges all three give.", "The remaining notes are on the crystal's structure and ground state.", "The crystal lies 17 meV per atom above another structure of this formula, a measured one (COD 2300296) in space group P2_1/c."]}, "run_times": {"this_property": ["Our DFT code, r²SCAN DFPT permittivity and Born charges with their ground state (12 atoms, 72 k-points, further k-points of its own for the field's response): 13 s on 16 vCPUs (Intel Xeon).", "Our DFT code, RPA@r²SCAN dielectric matrix at one q-point with its ground state (12 atoms, 4 k-points, 1,227 empty bands, 150 eV screening cutoff): 19 s on 16 vCPUs (AMD EPYC).", "Our DFT code, DD-RSH-CAM single point (12 atoms, 36 k-points): 30 s on 16 vCPUs (Intel Xeon).", "Our DFT code, DD-RSH-CAM's screened stand-in single point with band energies (12 atoms, 36 k-points, bands at 8 k-points): 47 s on 16 vCPUs (Intel Xeon).", "Our DFT code, r²SCAN single point (12 atoms, 72 k-points): 4 s on 4 vCPUs (AMD EPYC).", "Our DFT code, HSE06 single point with band energies (12 atoms, 36 k-points, bands at 8 k-points): 55 s on 16 vCPUs (Intel Xeon).", "Our DFT code, r²SCAN single point with band energies (12 atoms, 128 k-points, bands at 4 k-points): 6 s on 4 vCPUs (AMD EPYC).", "Our DFT code, r²SCAN DFPT Γ-point phonons, permittivity and Born charges with their ground state (12 atoms, 72 k-points, further k-points of its own for the field's response): 13 s on 16 vCPUs (AMD EPYC).", "pydefect, finite-size charge corrections, 85 runs: 2 to 9 s each on 4 vCPUs, summing to 3.4 min.", "Its runs, timed or not, include those on the perfect crystal, and the semilocal search for the defect's structures."]}}